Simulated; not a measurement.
{"formula": "CuAg2Ga8", "space_group": "Immm", "property": "Bader charges", "method": {"name": "r²SCAN, with Bader's analysis of the density", "program": "our DFT code", "known_error": "In our tests on over 100 crystals, our DFT code's and VASP's mean charges of an element differed by 0.01 e in the median, and by about 0.3 e at most, in perchlorates, where our DFT code's match a calculation with all the electrons."}, "notes": ["Sites are numbered by element in the order of the structure's list, and are given only where an element's atoms differ by 0.05 e or more.", "A Bader charge is not an oxidation state: in a salt it's usually smaller, and in an alloy it also counts how the atoms share the space.", "Our own script averages the atoms' charges, and gives any maximum of the density on a bond between two like atoms of a non-metal or metalloid to those atoms.", "Electrons between the atoms, as in an electride, count as an atom's unless the density has a maximum there."], "values": {"mean_charges_e": {"Cu": -0.43, "Ag": -0.31, "Ga": 0.13}, "charges_of_unlike_sites_e": {"Ga1": 0.24, "Ga2": 0.07, "Ga3": 0.11}, "mean_basin_volumes_Å3": {"Cu": 14.6, "Ag": 20.2, "Ga": 17.6}}, "structure": {"cell": {"a": 3.988, "b": 6.377, "c": 15.392}, "sites": [["Cu", "2a", 0, 0, 0], ["Ag", "4i", 0, 0, 0.3594], ["Ga", "4h", 0, 0.2559, 0.5], ["Ga", "4j", 0.5, 0, 0.2309], ["Ga", "8l", 0, 0.2064, 0.1365]], "relaxed_in": "r²SCAN", "starting_structure": "a calculated one from the Alexandria database"}, "ground_state": {"method": "r²SCAN", "program": "our DFT code", "energy_above_hull_meV_per_atom": 99, "magnetic_order": "none"}, "run_times": {"this_property": ["Our DFT code, r²SCAN single point with Bader charges (11 atoms, 480 k-points): 45 s on 4 vCPUs (AMD EPYC)."]}}